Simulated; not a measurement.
{"formula": "La2Sn", "space_group": "Pnma", "property": "orbital make-up of the electronic states", "method": {"name": "r²SCAN, with Löwdin's projections of the states", "program": "our DFT code", "known_error": "In our tests on 61 crystals, our DFT code and VASP agreed within 0.05 eV on a centre and 1 point on a share nine times in ten, but another choice of orbitals often changes a share by 10 to 60% of itself, and typically moves a centre by 0.1 eV, or by 0.3 for an early metal's d and 0.7 for a metal's p."}, "notes": ["Our DFT code projects the states on free atoms' orbitals, made orthogonal by Löwdin's method, and our own script averages over energy, so counts and shares are approximate.", "A shell's centre is the mean energy of the middle 80% of its filled states, over all its element's atoms, and its marks are the means around their 10% and 90% points. Its count includes its share of the bonds, so a formally empty shell has one too.", "Energies are from the Fermi level, and states are counted down to −12 eV, or −17 for La 5d, Sn 5s and Sn 5p. A shell may have gaps between its marks, so its centre is a mean and needn't be a level. Weight in a distant band can pull a mark far out, and the centre too.", "Densities of states are of both spins, and are converged to about 5%, except beside narrow peaks and in dips. Those at the Fermi level are averaged over about 0.1 eV, so beside a steep edge they take in its tail.", "The rest of the states lies in shells that aren't named, such as most elements' outer s, or in no orbital, as between the atoms. Most metals' empty p shells aren't projected on, so their neighbours' counts and shares take in part of that weight.", "The d shell of La is wide enough to take in part of the neighbours' states, so its weight in the filled states and at the Fermi level can be too high.", "The f shell of La is empty in the free atom, so its count is mixed in from other states, and its weight in the filled states and at the Fermi level depends much on the projection.", "These states are calculated without spin–orbit coupling, which would split Sn 5p."], "structure": {"cell": {"a": 7.149, "b": 5.088, "c": 10.76}, "sites": [["La", "4c", 0.0889, 0.25, 0.1988], ["La", "4c", 0.1721, 0.25, 0.5556], ["Sn", "4c", 0.1964, 0.25, 0.8741]], "relaxed_in": "r²SCAN", "starting_structure": "a calculated one from the Alexandria database"}, "values": {"filled_shells": {"La 5d": {"electrons_per_atom": 2.2, "centre_eV": -1.36, "lower_mark_eV": -4.5, "upper_mark_eV": -0.2}, "La 4f": {"electrons_per_atom": 0.1, "centre_eV": -1.0, "lower_mark_eV": -2.9, "upper_mark_eV": -0.1}, "Sn 5s": {"electrons_per_atom": 1.3, "centre_eV": -7.01, "lower_mark_eV": -7.3, "upper_mark_eV": -6.4}, "Sn 5p": {"electrons_per_atom": 2.9, "centre_eV": -1.74, "lower_mark_eV": -2.6, "upper_mark_eV": -0.8}}, "states_at_the_fermi_level_per_eV_per_atom": 0.74, "mean_states_per_eV_per_atom_in_ranges_from_the_fermi_level": {"−1.5 to 0 eV": 0.92, "−0.3 to 0 eV": 0.96, "0 to 0.3 eV": 0.63, "0 to 1.5 eV": 1.22}, "shares_at_the_fermi_level_percent": {"La 5d": 76, "Sn 5p": 10, "La 4f": 7, "the rest": 8}, "states_at_the_fermi_level_per_eV_per_atom_of_its_element": {"La 5d": 0.84, "La 4f": 0.073, "Sn 5s": 0.011, "Sn 5p": 0.22}}, "ground_state": {"method": "r²SCAN", "program": "our DFT code", "energy_above_hull_meV_per_atom": 1, "magnetic_order": "none"}, "notes_on_the_results": {"notes": ["Within 1.5 eV of the Fermi level the density of states, per eV and atom and averaged over about 0.1 eV, is highest (2.70) at the upper end of that range. Within 1.5 eV of the Fermi level it is lowest (0.32) at −0.75 eV."]}, "run_times": {"this_property": ["Our DFT code, r²SCAN single point with density of states (12 atoms, 140 k-points, 702-point k-mesh for the density of states): 45 s on 16 vCPUs (AMD EPYC)."]}}